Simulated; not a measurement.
{"formula": "La6GeSe3S2", "space_group": "C2/m", "property": "optical response and colour of a metal", "method": {"name": "r²SCAN+rVV10", "program": "dft", "known_error": "In our tests on 21 metals, its reflectance near 633 nm missed the measured one by 4 percentage points in the median, but by 19 to 28 in copper, TiN and AuAl₂, and in an earlier test by 38 in VN."}, "notes": ["The spectrum is that of independent particles, without local fields or spin–orbit coupling. The free electrons' damping isn't calculated, but taken as 0.1 eV. The transitions between bands are smeared by 0.1 eV, and their lifetimes, which would smooth peaks and dips, are left out.", "A reflectance is a flat surface's at normal incidence, and the colour is that of its mirror reflection in daylight. They and ε are means over polarisations. The film is free-standing and has that mean ε, and the sunlight is AM1.5G. The sphere is far smaller than the wavelength, and a value for a range is a mean over photon energy.", "r²SCAN+rVV10 misplaces the f levels of La, so the transitions from or to them are unreliable.", "The lowest plasmon is taken as the first energy at which ε₁ rises through zero with an ε₂ under 2, or under 5 if that zero is sharp. The strongest peak of energy loss can lie far higher. Over 8 eV ε₁ often grazes zero, so the plasmon can be many eV wide, and another zero could have counted. Its energy hasn't been tested against measurement."], "structure": {"cell": {"a": 18.686, "b": 4.274, "c": 8.559, "beta": 103.81}, "sites": [["La", "4i", 0.1644, 0, 0.0914], ["La", "4i", 0.1701, 0, 0.5749], ["La", "4i", 0.4968, 0, 0.7541], ["Ge", "2a", 0, 0, 0], ["Se", "2c", 0, 0, 0.5], ["Se", "4i", 0.3336, 0, 0.1684], ["S", "4i", 0.3324, 0, 0.6654]], "relaxed_in": "r²SCAN+rVV10", "starting_structure": "a calculated one from the Alexandria database"}, "values": {"unscreened_plasma_energy_of_free_electrons_eV": 3.35, "least_unscreened_plasma_energy_over_polarisations_eV": 2.98, "polarisation_of_plasmon_and_onset": "in the direction in which the crystal conducts best", "lowest_plasmon_eV": 11.78, "interband_onset_eV": null, "reflectance_percent": {"450 nm": 22, "550 nm": 23, "633 nm": 27, "650 nm": 28}, "permittivity_at_633_nm": {"ε1": 1.1, "ε2": 4.9}, "interband_ε2": {"0.5 eV": 36, "0.75 eV": 12, "1 eV": 4.7, "1.25 eV": 3.6, "1.5 eV": 4.2, "2 eV": 4.7, "3 eV": 4.4, "5 eV": 7.0}, "colour_CIELAB": {"L*": 56, "a*": 2, "b*": 3, "C*": 4}, "sunlight_absorbed_by_an_opaque_piece_percent": 56, "daylight_through_a_10_nm_film_percent": 62, "width_of_hyperbolic_range_eV": 0.0, "absorption_of_a_small_sphere_in_water_um2_per_um3": {"400 to 700 nm": 22, "700 to 1350 nm": 20}, "mean_interband_ε2_from_800_to_2500_nm": 9.0}, "ground_state": {"method": "r²SCAN+rVV10", "program": "dft", "energy_above_hull_meV_per_atom": 20, "magnetic_order": "none"}, "notes_on_the_results": {"notes": ["The free electrons' plasma energy is 3.35 eV (3.7 along b, 3.3 at 43° from a and 3.0 at 29° from c). The plasmon is given for light polarised in the direction in which the crystal conducts best. That polarisation's ε₁ first rises through zero at 1.61 eV, but with an ε₂ of 5.1 that is too damped to count as a plasmon. The lowest zero that is sharp, or has little loss, is the plasmon at 11.78 eV.", "Up to 8 eV, the mean ε₂ of the transitions between bands has local peaks of 5.4 at 1.8 eV and 8.7 at 5.4 eV. For light polarised in the direction in which the crystal conducts best, the ε₂ of the transitions between bands is already over 1 at 0.3 eV, the lowest energy that is looked at, so no onset is given. A clear window, in which it stays under 1 just above the plasmon, is looked for only where the plasmon lies under 5 eV.", "At 633 nm, depending on the polarisation, the reflectance runs from 25 to 28%, a contrast of 3 points.", "Between 0.5 and 5 eV, a small sphere of it in water absorbs with its most prominent peak at 1.36 eV, where its cross-section for each volume is 38 μm² per μm³ and ε is −3.6 + 3.2i for the polarisation that absorbs most. The sphere's plasmon needs ε₁ near −3.5 and a small ε₂.", "From 6.96 eV to 7.60 eV, ε₁ is negative for one polarisation and positive for another, and that is the widest of several such stretches. But to count as hyperbolic it has to be larger in size than ε₂ in both, and no such range is 0.05 eV wide. Within that stretch it comes nearest at 7.20 eV, where ε is −0.46 + 6.4i along b and 0.95 + 6.3i at 6° from a."]}, "run_times": {"this_property": ["r²SCAN+rVV10 single point with independent-particle optics (12 atoms, 200 k-points, 100-point k-mesh for the optics, 234 bands, k·p interpolation between the k-points): 93 s on 16 vCPUs (AMD EPYC)."]}}